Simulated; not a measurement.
{"formula": "HfMo2O8", "space_group": "C2/c", "property": "quasiparticle band gap", "method": {"name": "G₀W₀ from r²SCAN, without phonons or spin–orbit coupling, but for the values that name the coupling", "program": "dft", "known_error": "In our tests on 47 oxides of early transition metals, G₀W₀ from r²SCAN was nearly always too wide: by 0.3 eV on average against ten band gaps, and by 1.2 against 37 edges of absorption. With Ti, V or Cr that is probably partly because our basis is incomplete."}, "notes": ["For the gap with spin–orbit coupling, each band edge is moved as the coupling moves it in r²SCAN.", "Excitons absorb light below this gap: by some tens of meV in a covalent semiconductor, by up to several tenths of an eV in an oxide, and by 1 to 4 eV where molecular ions or separate groups, such as NO₂⁻ or VO₄³⁻, hold them.", "The DFT code gives the quasiparticle levels, and our own scripts extrapolate them in plane waves and k-points and interpolate them onto a denser mesh of k-points.", "Coordinates of k are in the reciprocal axes of the conventional cell."], "caution": "Some of these results are doubtful; see the notes after them.", "values": {"band_gap_eV": 4.84, "gap_type": "indirect", "valence_top_at": "zone-boundary point k = (1, 0, 0)", "conduction_bottom_at": "Γ", "least_direct_gap_eV": 4.93, "least_direct_gap_at": "Γ", "numerical_error_eV": 0.06, "quasiparticle_weight_at_valence_top": 0.75, "quasiparticle_weight_at_conduction_bottom": 0.78, "gap_between_the_same_states_in_r²SCAN_eV": 3.34, "gap_between_the_same_states_with_bare_exchange_eV": 13.4, "band_gap_with_spin_orbit_eV": 4.84, "least_direct_gap_with_spin_orbit_eV": 4.93}, "structure": {"cell": {"a": 11.453, "b": 7.882, "c": 7.444, "beta": 122.28}, "sites": [["Hf", "4e", 0, 0.0192, 0.25], ["Mo", "8f", 0.2179, 0.278, 0.7577], ["O", "8f", 0.0931, 0.1127, 0.58], ["O", "8f", 0.1333, 0.4629, 0.6639], ["O", "8f", 0.1451, 0.2034, 0.2873], ["O", "8f", 0.1534, 0.1644, 0.9381]], "relaxed_in": "r²SCAN", "starting_structure": "a calculated one from the Materials Project"}, "ground_state": {"method": "r²SCAN", "program": "dft", "energy_above_hull_meV_per_atom": 0, "band_gap_eV": 3.32, "band_gap_with_spin_orbit_eV": 3.32, "magnetic_order": "none"}, "notes_on_the_results": {"notes": ["In r²SCAN the valence-band top is at a point near k = (0.12, 0, 0.37), where G₀W₀'s band is too near its own top to tell which is higher.", "On 27 k-points, with the screening and the empty bands cut off at 100 eV, G₀W₀'s gap is an unconverged 4.69 eV. Extrapolating the mesh, from 8 and 27 points, changes that by −0.01 eV. Extrapolating the basis, by runs with harder PAW files and cutoffs of up to 260 eV on a coarser mesh, and by a remainder that is fitted to higher cutoffs in small cells, changes it by +0.16 eV. The numerical error is about ±0.06 eV, mostly from the basis.", "Spin–orbit coupling changes r²SCAN's gap by under 0.02 eV."]}, "run_times": {"this_property": ["G₀W₀@r²SCAN quasiparticle energies with their ground state, 4 runs (22 atoms): from 15 s (2 k-points, 747 bands, 100 eV screening cutoff) to 57 s (2 k-points, 1,469 bands, 165 eV screening cutoff) on 4 vCPUs (AMD EPYC), summing to 2.5 min.", "G₀W₀@r²SCAN quasiparticle energies with their ground state, 2 runs (22 atoms): 33 s (3×3×3 k-mesh, 747 bands, 100 eV screening cutoff) and 2.6 min (2 k-points, 2,806 bands, 260 eV screening cutoff) on 16 vCPUs.", "r²SCAN single point with band energies, 2 runs (22 atoms, 36 k-points): 11 s (bands at 3 k-points) and 14 s (bands at 9 k-points) on 4 vCPUs (Intel Xeon 6975P-C).", "r²SCAN+SOC single point with band energies (22 atoms, 36 k-points, with a search for the band edges over many further k-points): 3 s on one H100 GPU.", "Together these used 62 vCPU-minutes and 3 s of an H100."]}}